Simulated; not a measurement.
{"formula": "CsBaZnBr5", "space_group": "C2/c", "property": "spin–orbit splittings at the band edges", "method": {"name": "r²SCAN with spin–orbit coupling", "program": "dft", "known_error": "In our tests on 11 semiconductors with no atom heavier than tellurium, r²SCAN's split-off energies were typically 5% under the measured ones (in Carrier and Wei, arXiv:cond-mat/0403409), while its gaps are usually too narrow, and its spin splittings have had only one test against measurement (Sakano et al., arXiv:1205.3005)."}, "notes": ["The bands, and so the gap, were made self-consistent with spin–orbit coupling, with no atom moved.", "The crystal has an inversion, which with time reversal keeps every level twofold, so no band's spins are split.", "The remaining notes are on the crystal's structure and ground state.", "The gap of a halide in r²SCAN+rVV10 is typically 25 to 35% too narrow, by our tests."], "values": {"r²SCAN_gap_without_the_coupling_eV": 4.45, "r²SCAN_gap_with_the_coupling_eV": 4.31, "valence_top_at": "Γ", "conduction_bottom_at": "Γ", "valence_spin_splitting_meV": 0, "valence_spin_splitting_coefficient_α_eV_Å": 0, "conduction_spin_splitting_meV": 0, "conduction_spin_splitting_coefficient_α_eV_Å": 0}, "structure": {"cell": {"a": 9.867, "b": 13.564, "c": 10.561, "beta": 113.6}, "sites": [["Cs", "4e", 0, 0.3642, 0.25], ["Ba", "4a", 0, 0, 0], ["Zn", "4e", 0, 0.6874, 0.25], ["Br", "4e", 0, 0.1128, 0.25], ["Br", "8f", 0.1243, 0.2136, 0.6397], ["Br", "8f", 0.1673, 0.4146, 0.9371]], "relaxed_in": "r²SCAN+rVV10", "starting_structure": "a calculated one from the Alexandria database"}, "ground_state": {"method": "r²SCAN+rVV10", "program": "dft", "energy_above_hull_meV_per_atom": 98, "magnetic_order": "none"}, "notes_on_the_results": {"notes": ["Without the coupling, neither edge is a threefold level that lies clear of the other bands, so no split-off energy is given."]}, "run_times": {"this_property": ["r²SCAN single point (16 atoms, 18 k-points): 14 s on 4 vCPUs (Intel Xeon).", "r²SCAN single point (16 atoms, 63 k-points): 15 s on 16 vCPUs (Intel Xeon).", "r²SCAN single point with band energies, 2 runs (16 atoms, 18 k-points): 12 s (bands at 21 k-points) and 21 s (bands at 56 k-points) on 16 vCPUs (Intel Xeon).", "r²SCAN+SOC single point with band energies (16 atoms, 18 k-points, with a search for the band edges over many further k-points): 34 s on 16 vCPUs (Intel Xeon).", "Together these used 23 vCPU-minutes."]}}